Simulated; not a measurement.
{"formula": "FeTiO3", "space_group": "P1", "property": "Bader charges", "method": {"name": "r²SCAN+U (U = 2.5 eV on Fe and 1.4 eV on Ti), with Bader's analysis of the density", "program": "our DFT code", "known_error": "In our tests on over 100 crystals, our DFT code's and VASP's mean charges of an element differed by 0.01 e in the median, and by about 0.3 e at most, in perchlorates, where our DFT code's match a calculation with all the electrons."}, "notes": ["A Bader charge is not an oxidation state: in a salt it's usually smaller, and in an alloy it also counts how the atoms share the space.", "Our own script averages the atoms' charges, and gives any maximum of the density on a bond between two like atoms of a non-metal or metalloid to those atoms.", "The remaining notes are on the crystal's structure and ground state.", "The crystal's structure is within 0.1 Å of space group P-1.", "In our tests on oxides, the gap in r²SCAN with a U missed measured ones by 0.5 eV on average, and was about as often too wide as too narrow.", "r²SCAN+U can choose the wrong magnetic order, or give one to a crystal that really has none.", "With a U, an order of the d orbitals can distort a crystal far more than it really does."], "structure": {"cell": {"a": 5.078, "b": 5.108, "c": 5.515, "alpha": 63.23, "beta": 89.99, "gamma": 60.24}, "sites": [["Fe", "1a", 0, 0, 0], ["Fe", "1a", 0.2948, 0.4211, 0.8707], ["Ti", "1a", 0.5012, 0.002, 0.497], ["Ti", "1a", 0.791, 0.4189, 0.3739], ["O", "1a", 0.0817, 0.2237, 0.1917], ["O", "1a", 0.2027, 0.1983, 0.6662], ["O", "1a", 0.426, 0.4856, 0.2057], ["O", "1a", 0.585, 0.5438, 0.6675], ["O", "1a", 0.6947, 0.8758, 0.2057], ["O", "1a", 0.8633, 0.9314, 0.6752]], "relaxed_in": "r²SCAN+U (U = 2.5 eV on Fe and 1.4 eV on Ti)", "starting_structure": "a measured one from the Crystallography Open Database"}, "values": {"mean_charges_e": {"Fe": 1.51, "Ti": 2.35, "O": -1.29}, "mean_basin_volumes_Å3": {"Fe": 9.4, "Ti": 6.9, "O": 12.2}}, "ground_state": {"method": "r²SCAN+U", "program": "our DFT code", "energy_above_hull_meV_per_atom": 0, "magnetic_order": "antiferromagnetic"}, "notes_on_the_results": {"notes": ["The remaining notes are on the crystal's structure and ground state.", "The crystal's relaxation began in space group R-3 with 10 atoms in the primitive cell, and didn't keep that symmetry."]}, "run_times": {"this_property": ["Our DFT code, r²SCAN+U single point with Bader charges (20 atoms, 192 k-points, spin-polarised): 47 s on 16 vCPUs (AMD EPYC)."]}}